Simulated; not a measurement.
{"formula": "Pb5Zr3Ti2O15", "space_group": "Cmm2", "property": "band gap", "method": {"name": "HSE06, without phonons or spin–orbit coupling, but for the values that name the coupling", "program": "dft", "known_error": "In our tests on 25 oxides of early transition metals to which it gave 2 to 4 eV, HSE06 missed the measured gap, mostly an edge of absorption, by 0.4 eV on average, and was usually too wide."}, "notes": ["The change that spin–orbit coupling makes to the gap is from HSE06 made self-consistent with it.", "Coordinates of k are in the reciprocal axes of the conventional cell."], "values": {"band_gap_eV": 3.38, "gap_type": "indirect", "valence_top_at": "zone-boundary point k = (0.5, 0.5, 0)", "conduction_bottom_at": "zone-boundary point k = (0, 0, 0.5)", "least_direct_gap_eV": 4.0, "least_direct_gap_at": "zone-boundary point k = (0, 0, 0.5)", "band_gap_with_spin_orbit_eV": 3.11, "least_direct_gap_with_spin_orbit_eV": 3.73}, "structure": {"cell": {"a": 5.692, "b": 28.485, "c": 4.302}, "sites": [["Pb", "2a", 0, 0, 0], ["Pb", "4e", 0, 0.2032, 0.013], ["Pb", "4e", 0, 0.3966, 0.0047], ["Zr", "2b", 0, 0.5, 0.5669], ["Zr", "4e", 0, 0.1037, 0.5698], ["Ti", "4e", 0, 0.2977, 0.5634], ["O", "2b", 0, 0.5, 0.1097], ["O", "4c", 0.25, 0.25, 0.6584], ["O", "4e", 0, 0.1043, 0.1116], ["O", "4e", 0, 0.2967, 0.157], ["O", "8f", 0.2369, 0.3457, 0.6531], ["O", "8f", 0.2477, 0.0516, 0.6506]], "relaxed_in": "r²SCAN", "starting_structure": "a calculated one from the Materials Project"}, "ground_state": {"method": "r²SCAN", "program": "dft", "energy_above_hull_meV_per_atom": 31, "band_gap_eV": 2.6, "band_gap_with_spin_orbit_eV": 2.53, "magnetic_order": "none"}, "notes_on_the_results": {"notes": ["The remaining notes are on the crystal's structure and ground state.", "The crystal's relaxation began in space group Cm with 25 atoms in the primitive cell, and ended within 0.03 Å of the higher symmetry of space group Cmm2."]}, "run_times": {"this_property": ["HSE06 single point with band energies, 2 runs (25 atoms): 39 s (12 k-points, bands at 1 k-point) and 75 s (30 k-points, bands at 5 k-points) on 16 vCPUs (AMD EPYC).", "HSE06+SOC single point with band energies (25 atoms, 12 k-points, bands at 1 k-point): 2.4 min on 32 vCPUs (AMD EPYC).", "Together these used 1.8 vCPU-hours."]}}